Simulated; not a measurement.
{"title": "Electromigration barriers: the Si vacancy on NbSi2(10-11)", "crystal": {"formula": "NbSi2", "structure": "C40", "space group": "P6_222 (180)", "r²SCAN conventional cell's edges in Å, and its angles": [4.794, 4.794, 6.582, 90.0, 90.0, 120.0]}, "face": "A bare cut whose top atoms have shifted to the lowest form that was found within its own cell. The learned potentials PET-MAD and PET-OMat searched each of this plane's 6 cuts for such forms, and DFT relaxed their lowest few. Such a form can have a whole layer shifted, or atoms exchanged. Another cut was the lowest before that search, but in deeper slabs this form lies 0.12 J/m² (about 6% of the plane's surface energy) under it in r²SCAN. The lower one is richer in Si, so their order is that for a stoichiometric bulk's chemical potentials at 300 °C, and can reverse in a bulk that is short of Si. There was no search for a wider reconstruction. It has Si outermost. Of the 5 densest lattice planes that were compared, this had the lowest r²SCAN surface energy, as the mean of an ideal cut's two sides. Those cuts are all between whole layers. A face with only part of its top layer wasn't among them, and can be lower.", "method": "Plane-wave PAW DFT, in a periodic slab of 192 atoms, 8.9 Å thick, with its lowest layers held, about 15 Å of vacuum and a dipole correction, at the perfect crystal's lattice at 0 K, with no spin–orbit coupling or zero-point energy. The learned potential PET-MAD proposed the starting structures, and gives none of the values. Structures and vibrations are r²SCAN's, without spin, with 0.25 eV of Gaussian smearing and k-points about 0.17 Å⁻¹ apart. Energies are single points on an interpolated mesh that is twice as fine, extrapolated from 0.15 eV of smearing to none, each with a search for lower electronic and magnetic states at 0.33 Å⁻¹. PBEsol and RPBE take those structures, scaled to their own volumes of the crystal. The smooth cutoff's middle is 360 eV in r²SCAN and 360 eV in the others. In our usual cell, of 72 sites, the defect came too near its own image, so the whole search was repeated in this wider one. Forms or routes that had seemed lower in a narrower cell were then tried in this one by DFT, where they fitted, which gave nothing lower by over 0.03 eV. The runs below include every cell's, and our tests of size began from the usual cells. The chemical potentials come from a bulk cell of 162 sites. The vibrations of form 2, form 4, form 3, form 6, form 7, form 8, the saddle of hop 11, the saddle of hop 12, the saddle of hop 13, the saddle of hop 16, the saddle of hop 17, the saddle of hop 19, the saddle of hop 20, the saddle of hop 22, the saddle of hop 23, the saddle of hop 26 and the saddle of hop 27 were run separately, in 513 minutes on an H100, and aren't among its listed runs.", "lab_check": "This method missed its lab check. The main method differed from 11 measured barriers of a metal's own adatom, on faces of Al, Cu, Ir, Rh and W, by 22% on average (9 too high), and gave no value for 1 more. Our limit for passing is 20%. Vacancies, formation energies and compounds' faces are unchecked.", "our_tests": "In r²SCAN, on pure metals, larger slabs moved 47 defects' easiest barriers on average by 5% of their mean size (0.29 eV at most, and 8 by over 10%), their formation energies by 10% (0.22 eV, and 22), and 39 activation energies by 4% (0.28 eV, and 7). Denser k-points moved barriers and activation energies by under 1% on average, and δD's prefactor by up to twofold. Compounds' faces weren't tested so. A search can miss a lower form or route. ", "about": "As this defect travels it carries 1 Si atom the other way. A migration barrier is the highest saddle of the lowest route found on which the defect advances without end, over the lowest form that has the same atoms, which needn't lie on that route. How much it carries depends on its number too, so the activation energy adds its formation energy, with atoms taken from or given to the bulk. That is an effective energy at 300 °C, with the chemical potentials that the bulk's single defects set at the exact composition. δD is its number per area in equilibrium, with its vibrations' entropy, times its diffusion coefficient and an atom's volume, on a terrace with no steps or thermal expansion. Neither δD nor the activation energy is given where it forms for under 0.15 eV in this slab, since a face with so cheap a defect wouldn't stay in this form. Rates are from classical harmonic transition-state theory, with the forms in equilibrium with each other, and are poor for barriers under about 0.15 eV. All methods use r²SCAN's vibrations of all the free atoms, in which any mode under 1.0 THz counts as that, but for a saddle's unstable one. Diffusion is that of a walk on the listed hops. A hop with no prefactor of its own takes that of r²SCAN's limiting one, and a form with no vibrations of its own takes the entropy of r²SCAN's lowest. The walk's count of parallel paths can be threefold off. The temperatures stand for a working chip, an accelerated test and the hottest step in making its wiring, at zero pressure. The current's force isn't calculated here. Lengths are in Å, volumes in Å³, charges in e and moments in μB. Directions have three indices. Bader charges are rough, and are left out where the program found their basins unstable. In r²SCAN the Si vacancy on (10-11) rests at 0 K as 2 × Si vacancy and Si adatom, which is 0.16 eV lower, and its barrier counts from there.", "search": {"about": "The potential tried hops of near atoms of either element into an empty site, and of two in a chain where one alone fell back. The defect had to stay within about 5 Å across, with at most three further misplaced atoms or empty sites, and no deeper than 1.6 Å. That width left out its displaced neighbours. A second search, from another seed, went on from the first. It sought no saddle over 7 eV. r²SCAN screened the likely hops by single points, and refined the lowest routes by climbing-image elastic bands.", "on the potential": {"forms": 81, "elastic bands": 1932}, "in r²SCAN": {"single points": 69, "relaxations": 24, "elastic bands": 34}}, "effective formation energy of its lowest form, eV": {"r²SCAN": 0.2, "PBEsol": 0.35, "RPBE": 0.31, "spread": "0.15 eV, or 53% of their mean size"}, "supercell": [[9.5885, 15.564, 0.0], [-9.5885, 15.564, 0.0], [0.0, 0.0, 24.0]], "top layers of the clean face, in r²SCAN": {"Si": {"mean Bader charge": -0.22}}, "forms, with energies over each method's lowest": [{"form": 1, "energy, eV": {"r²SCAN": 0.0, "PBEsol": 0.13, "RPBE": 0.02}, "in r²SCAN": {"parts": [{"part": "Si vacancy", "site's depth under the top": 0.0, "neighbours": {"Si": "1 at 2.37, 1 at 2.40, 1 at 2.45, 1 at 2.80", "Nb": "1 at 2.90"}, "neighbours in the perfect cell": {"Si": "2 at 2.42, 1 at 2.59, 1 at 2.64", "Nb": "1 at 2.87"}, "neighbours' mean Bader charges": {"Si": -0.29, "Nb": 0.93}}, {"part": "Si vacancy", "site's depth under the top": 0.7, "neighbours": {"Nb": "1 at 2.72, 1 at 2.85", "Si": "2 at 2.72, 1 at 2.78, 1 at 2.85, 1 at 3.21"}, "neighbours in the perfect cell": {"Si": "1 at 2.55, 1 at 2.59, 1 at 2.64, 1 at 2.71, 1 at 2.78, 1 at 2.89", "Nb": "1 at 2.73, 1 at 2.75"}, "neighbours' mean Bader charges": {"Nb": 0.94, "Si": -0.35}}, {"part": "Si adatom", "height over the top": -0.16, "straight beneath": "no atom", "neighbours": {"Si": "1 at 2.28, 2 at 2.37", "Nb": "1 at 2.79"}, "Bader charge": -0.0}], "the parts' distances from each other": [2.64, 2.4, 3.84], "other atoms far off any site, with that distance": [["Si", 0.91], ["Si", 0.67]], "structure": {"elements, in order": "Si56Nb32Si79Nb24", "positions": [[-1.1398, 23.1289, 6.5287], [0.0, 20.22, 7.0279], [1.1399, 22.4267, 7.6419], [-1.2573, 17.2025, 7.6992], [-2.3971, 19.4092, 8.3132], [-3.5369, 16.5003, 8.8124], [1.2573, 20.9137, 10.0403], [-8.3312, 15.3469, 6.5287], [-7.1914, 12.438, 7.0279], [-6.0515, 14.6447, 7.6419], [1.1398, 24.9845, 7.6992], [0.0, 27.1912, 8.3132], [-1.1398, 24.2823, 8.8124], [-5.9341, 13.1317, 10.0403], [1.2573, 15.3469, 6.5287], [2.3971, 12.438, 7.0279], [3.537, 14.6447, 7.6419], [1.1398, 9.4205, 7.6992], [0.0, 11.6272, 8.3132], [-1.1398, 8.7183, 8.8124], [3.6544, 13.1317, 10.0403], [3.6544, 23.1289, 6.5287], [4.7942, 20.22, 7.0279], [-3.6544, 6.8627, 7.6419], [3.5369, 17.2025, 7.6992], [2.3971, 19.4092, 8.3132], [1.2573, 16.5003, 8.8124], [6.0515, 20.9137, 10.0403], [-3.537, 15.3469, 6.5287], [-2.3972, 12.438, 7.0279], [-1.2573, 14.6447, 7.6419], [-3.6545, 9.4205, 7.6992], [-4.7943, 11.6272, 8.3132], [3.6544, 24.2823, 8.8124], [-1.1399, 13.1317, 10.0403], [3.6544, 7.5649, 6.5287], [-4.7943, 20.22, 7.0279], [-3.6544, 22.4267, 7.6419], [-6.0516, 17.2025, 7.6992], [-7.1914, 19.4092, 8.3132], [-8.3312, 16.5003, 8.8124], [-3.537, 20.9137, 10.0403], [6.0515, 15.3469, 6.5287], [7.1913, 12.438, 7.0279], [8.3312, 14.6447, 7.6419], [-3.6545, 24.9845, 7.6992], [4.7942, 11.6272, 8.3132], [3.6544, 8.7183, 8.8124], [-1.1399, 28.6957, 10.0403], [-1.1398, 7.5649, 6.5287], [0.0, 4.656, 7.0279], [1.1399, 6.8627, 7.6419], [8.3311, 17.2025, 7.6992], [7.1913, 19.4092, 8.3132], [6.0515, 16.5003, 8.8124], [1.2573, 5.3497, 10.0403], [-3.5956, 17.959, 6.5], [-1.1985, 21.6702, 8.8411], [0.0, 18.707, 9.4264], [-1.1985, 15.7438, 10.0116], [-1.1985, 25.741, 6.5], [-8.3899, 13.8882, 8.8411], [2.3971, 26.489, 9.4264], [1.1986, 23.5258, 10.0116], [-1.1985, 10.177, 6.5], [1.1986, 13.8882, 8.8411], [2.3971, 10.925, 9.4264], [1.1986, 7.9618, 10.0116], [1.1986, 17.959, 6.5], [3.5957, 21.6702, 8.8411], [4.7942, 18.707, 9.4264], [3.5957, 15.7438, 10.0116], [-5.9928, 10.177, 6.5], [-3.5957, 13.8882, 8.8411], [-2.3972, 10.925, 9.4264], [-3.5957, 7.9618, 10.0116], [1.1986, 2.395, 6.5], [3.5957, 6.1062, 8.8411], [-4.7943, 18.707, 9.4264], [-5.9928, 15.7438, 10.0116], [3.5957, 10.177, 6.5], [5.9928, 13.8882, 8.8411], [-2.3972, 26.489, 9.4264], [-3.5957, 23.5258, 10.0116], [5.9928, 17.959, 6.5], [-1.1985, 6.1062, 8.8411], [0.0, 3.143, 9.4264], [8.3899, 15.7438, 10.0116], [-2.3928, 18.0186, 10.5119], [-1.246, 20.2225, 11.1625], [-1.2816, 22.7568, 11.2316], [-0.007, 17.2361, 11.8622], [1.281, 22.0724, 12.1978], [-1.1391, 18.8181, 13.5168], [0.0085, 15.7978, 14.0585], [-3.6577, 18.2405, 14.7792], [1.1657, 21.6631, 14.5277], [-0.0138, 25.8023, 10.5466], [1.152, 27.9908, 11.1874], [-8.437, 14.993, 11.2154], [2.392, 24.9938, 11.8422], [-5.9253, 14.3183, 12.2965], [1.0814, 26.4745, 13.4338], [2.4808, 23.6677, 14.0056], [3.6933, 29.099, 14.5823], [-7.2403, 11.7044, 15.2607], [-6.0146, 17.4193, 15.4369], [0.0011, 10.2332, 10.5056], [1.1523, 12.4331, 11.153], [1.1155, 14.9653, 11.2215], [2.357, 9.4098, 11.8478], [3.6374, 14.2554, 12.3923], [1.246, 10.9925, 13.4421], [2.3612, 8.0089, 14.0362], [-1.1818, 10.4749, 14.7659], [3.6258, 12.9862, 14.6272], [3.5487, 17.3348, 15.3963], [2.3759, 18.0294, 10.5414], [3.5687, 20.207, 11.1517], [3.5445, 22.7477, 11.2019], [4.7812, 17.1794, 11.856], [-3.5392, 6.4619, 12.4071], [3.6334, 18.7472, 13.4507], [4.7524, 15.7283, 14.0785], [1.2304, 17.9892, 14.6968], [6.0469, 20.7334, 14.6662], [-3.4617, 9.5424, 15.4585], [-4.8166, 10.2528, 10.5436], [-3.6364, 12.4373, 11.1697], [-3.6241, 14.9882, 11.2289], [-2.3971, 9.41, 11.8362], [-1.1531, 14.2983, 12.4046], [-3.525, 10.969, 13.468], [-2.3818, 7.9666, 14.0322], [-5.7179, 10.0635, 14.8152], [-1.1445, 12.9804, 14.6591], [-1.2074, 17.38, 15.4547], [-7.1932, 18.015, 10.5057], [-6.0334, 20.218, 11.1566], [3.513, 7.1792, 11.222], [-4.8135, 17.2119, 11.8298], [-3.5751, 22.0724, 12.3933], [-5.9331, 18.7627, 13.4316], [-4.7761, 15.8546, 14.0502], [1.1711, 2.6612, 14.77], [-3.5677, 20.771, 14.6574], [-3.8183, 25.1519, 15.3751], [4.7907, 10.2274, 10.5032], [5.9312, 12.4305, 11.1403], [5.9234, 14.9769, 11.2319], [-2.3865, 24.9826, 11.9065], [8.4539, 14.3298, 12.2377], [6.0269, 10.9614, 13.438], [-2.5482, 23.562, 14.0791], [3.5173, 10.3355, 14.7277], [-1.1893, 29.203, 14.5047], [8.3956, 17.4384, 15.4833], [7.1902, 18.0081, 10.5115], [-1.2444, 4.6447, 11.1547], [-1.2489, 7.1833, 11.234], [-0.0326, 1.6364, 11.8427], [1.2135, 6.4974, 12.4091], [-1.1517, 3.1877, 13.4514], [0.0172, 0.3093, 14.0734], [5.9322, 18.2286, 14.7897], [1.243, 5.2154, 14.6504], [1.1972, 9.5992, 15.4386], [-3.5649, 19.435, 12.3223], [-2.4032, 16.5708, 12.9716], [-1.2113, 21.3637, 13.4888], [-1.211, 27.2759, 12.3673], [0.0063, 24.2006, 12.95], [1.2276, 29.1355, 13.5102], [-1.1705, 11.6573, 12.3109], [-0.034, 8.7787, 12.9539], [1.2183, 13.5412, 13.4902], [1.2465, 19.4876, 12.4492], [2.396, 16.4838, 12.9003], [3.6503, 21.3308, 13.4739], [-5.9871, 11.6682, 12.4899], [-4.7796, 8.7022, 12.8631], [-3.5437, 13.5603, 13.4961], [1.2303, 3.8564, 12.3255], [-7.2183, 16.5331, 12.9526], [-5.9847, 21.3198, 13.5017], [3.6202, 11.6323, 12.33], [4.7294, 8.7436, 12.9206], [6.0296, 13.5264, 13.478], [6.0172, 19.414, 12.3233], [7.1582, 16.5239, 12.9957], [-1.1746, 5.7296, 13.5042]]}}}, {"form": 2, "energy, eV": {"r²SCAN": 0.03, "PBEsol": 0.07, "RPBE": 0.0}, "in r²SCAN": {"parts": [{"part": "Si vacancy", "site's depth under the top": 0.0}, {"part": "Si vacancy", "site's depth under the top": 0.7}, {"part": "Si adatom", "height over the top": -0.15, "straight beneath": "no atom", "neighbours": {"Si": "1 at 2.28, 2 at 2.37", "Nb": "1 at 2.80"}}], "the parts' distances from each other": [2.64, 2.39, 3.85], "other atoms far off any site, with that distance": [["Si", 0.67]], "its vibrations' entropy over form 1's, in k": 0.1}}, {"form": 3, "energy, eV": {"r²SCAN": 0.16, "PBEsol": 0.03, "RPBE": 0.06}, "in r²SCAN": {"parts": [{"part": "Si vacancy", "site's depth under the top": 0.0}], "other atoms far off any site, with that distance": [["Si", 0.96]], "its vibrations' entropy over form 1's, in k": 1.8, "its share of these defects at 300 °C": 0.1}}, {"form": 4, "energy, eV": {"r²SCAN": 0.16, "PBEsol": 0.07, "RPBE": 0.09}, "in r²SCAN": {"parts": [{"part": "Si vacancy", "site's depth under the top": 0.0}], "other atoms far off any site, with that distance": [["Si", 1.21]], "its vibrations' entropy over form 1's, in k": 0.6, "its share of these defects at 300 °C": 0.03}}, {"form": 5, "energy, eV": {"r²SCAN": 0.17, "PBEsol": 0.12, "RPBE": 0.11}, "in r²SCAN": {"parts": [{"part": "Si vacancy", "site's depth under the top": 0.0}], "other atoms far off any site, with that distance": [["Si", 1.15], ["Si", 0.7]]}}, {"form": 6, "energy, eV": {"r²SCAN": 0.19, "PBEsol": 0.02, "RPBE": 0.07}, "in r²SCAN": {"parts": [{"part": "Si vacancy", "site's depth under the top": 0.0}], "other atoms far off any site, with that distance": [["Si", 1.05]], "its vibrations' entropy over form 1's, in k": 2.3, "its share of these defects at 300 °C": 0.1}}, {"form": 7, "energy, eV": {"r²SCAN": 0.22, "PBEsol": 0.0, "RPBE": 0.07}, "in r²SCAN": {"parts": [{"part": "Si vacancy", "site's depth under the top": 0.0}], "other atoms far off any site, with that distance": [["Si", 0.61]], "its vibrations' entropy over form 1's, in k": 1.7, "its share of these defects at 300 °C": 0.03}}, {"form": 8, "energy, eV": {"r²SCAN": 0.27, "PBEsol": 0.0, "RPBE": 0.09}, "in r²SCAN": {"parts": [{"part": "Si vacancy", "site's depth under the top": 0.0}], "its vibrations' entropy over form 1's, in k": 2.7, "its share of these defects at 300 °C": 0.03}}, {"form": 9, "energy, eV": {"r²SCAN": 0.29, "PBEsol": 0.32, "RPBE": 0.2}, "in r²SCAN": {"parts": [{"part": "Si vacancy", "site's depth under the top": 0.7}], "other atoms far off any site, with that distance": [["Si", 0.66]]}}, {"form": 10, "energy, eV": {"r²SCAN": 0.34, "PBEsol": 0.32, "RPBE": 0.26}, "in r²SCAN": {"parts": [{"part": "Si vacancy", "site's depth under the top": 0.0}], "other atoms far off any site, with that distance": [["Si", 1.3], ["Si", 0.96]]}}, {"form": 11, "energy, eV": {"PBEsol": 0.37, "RPBE": 0.29}, "in r²SCAN": {"parts": [{"part": "Si vacancy", "site's depth under the top": 0.0}], "other atoms far off any site, with that distance": [["Si", 1.34], ["Si", 0.91]]}}, {"form": 12, "energy, eV": {"r²SCAN": 0.39, "PBEsol": 0.32, "RPBE": 0.28}, "in r²SCAN": {"parts": [{"part": "Si vacancy", "site's depth under the top": 0.0}], "other atoms far off any site, with that distance": [["Si", 1.36]]}}, {"form": 13, "energy, eV": {"r²SCAN": 0.41, "PBEsol": 0.3, "RPBE": 0.3}, "in r²SCAN": {"parts": [{"part": "Si vacancy", "site's depth under the top": 0.0}], "other atoms far off any site, with that distance": [["Si", 1.05]]}}, {"form": 14, "energy, eV": {"r²SCAN": 0.42, "PBEsol": 0.28, "RPBE": 0.27}, "in r²SCAN": {"parts": [{"part": "Si vacancy", "site's depth under the top": 0.0}], "other atoms far off any site, with that distance": [["Si", 1.34]]}}, {"form": 15, "energy, eV": {"r²SCAN": 0.48, "PBEsol": 0.35, "RPBE": 0.3}, "in r²SCAN": {"parts": [{"part": "Si vacancy", "site's depth under the top": 0.8}]}}, {"form": 16, "energy, eV": {"r²SCAN": 0.5, "PBEsol": 0.72, "RPBE": 0.43}, "in r²SCAN": {"parts": [{"part": "Si vacancy", "site's depth under the top": 0.7}], "other atoms far off any site, with that distance": [["Si", 1.85], ["Si", 0.67]]}}, {"form": 17, "energy, eV": {"r²SCAN": 0.72, "PBEsol": 0.87, "RPBE": 0.68}, "in r²SCAN": {"parts": [{"part": "Si vacancy", "site's depth under the top": 0.0}], "other atoms far off any site, with that distance": [["Si", 1.57], ["Si", 1.52]]}}, {"form": 18, "energy, eV": {"r²SCAN": 0.74, "PBEsol": 0.92, "RPBE": 0.72}, "in r²SCAN": {"parts": [{"part": "Si vacancy", "site's depth under the top": 0.0}], "other atoms far off any site, with that distance": [["Si", 1.57], ["Si", 1.49], ["Si", 0.69]]}}, {"form": 19, "energy, eV": {"r²SCAN": 1.07, "PBEsol": 0.95, "RPBE": 0.87}, "in r²SCAN": {"parts": [{"part": "Si vacancy", "site's depth under the top": 0.7}, {"part": "Si vacancy", "site's depth under the top": 0.0}, {"part": "Si adatom", "height over the top": -0.03, "straight beneath": "no atom", "neighbours": {"Si": "1 at 2.42, 1 at 2.68, 1 at 2.84", "Nb": "1 at 2.71, 1 at 2.82"}}], "the parts' distances from each other": [6.99, 5.05, 2.36]}}], "hops, with energies likewise": [{"hop": 1, "from form": 8, "to form": 7, "moves": ["Si goes 0.59 Å"], "saddle, eV": {"r²SCAN": 0.27, "PBEsol": 0.0, "RPBE": 0.09}}, {"hop": 2, "from form": 8, "to form": 6, "moves": ["Si goes 1.03 Å, from Si's site to off the sites"], "saddle, eV": {"r²SCAN": 0.3, "PBEsol": 0.03, "RPBE": 0.12}}, {"hop": 3, "from form": 13, "to form": 7, "moves": ["Si goes 1.09 Å, from off the sites to Si's site"], "saddle, eV": {"r²SCAN": 0.42, "PBEsol": 0.3, "RPBE": 0.31}}, {"hop": 4, "from form": 3, "to form": 11, "moves": ["Si goes 1.76 Å, from Si's site to off the sites"], "saddle, eV": {"r²SCAN": 0.46, "RPBE": 0.35}}, {"hop": 5, "from form": 3, "to form": 10, "moves": ["Si goes 1.24 Å, from Si's site to off the sites"], "saddle, eV": {"r²SCAN": 0.47, "RPBE": 0.35}}, {"hop": 6, "from form": 10, "to form": 14, "moves": ["Si goes 0.96 Å, from off the sites to Si's site"], "saddle, eV": {"r²SCAN": 0.46, "PBEsol": 0.31, "RPBE": 0.31}}, {"hop": 7, "from form": 8, "to form": 12, "moves": ["Si goes 1.36 Å, from Si's site to off the sites"], "saddle, eV": {"r²SCAN": 0.51, "PBEsol": 0.3, "RPBE": 0.34}}, {"hop": 8, "from form": 16, "to form": 9, "moves": ["Si goes 1.84 Å, from off the sites to Si's site"], "saddle, eV": {"r²SCAN": 0.73, "PBEsol": 0.81, "RPBE": 0.6}}, {"hop": 9, "from form": 17, "to form": 6, "moves": ["Si goes 1.75 Å, from off the sites to Si's site", "Si goes 1.64 Å, from off the sites to Si's site", "Si goes 1.04 Å, from Si's site to off the sites"], "saddle, eV": {"r²SCAN": 0.92, "PBEsol": 0.96, "RPBE": 0.84}, "note": "To within 0.15 Å, its saddle is also that of hop 10, and they share its rate in the diffusion."}, {"hop": 10, "from form": 6, "to form": 18, "moves": ["Si goes 1.72 Å, from Si's site to off the sites", "Si goes 1.64 Å, from Si's site to off the sites"], "saddle, eV": {"r²SCAN": 0.92, "PBEsol": 0.96, "RPBE": 0.84}, "note": "To within 0.15 Å, its saddle is also that of hop 9, and they share its rate in the diffusion."}, {"hop": 11, "from form": 9, "to form": 7, "moves": ["Si goes 2.89 Å, from Si's site to Si's site"], "saddle, eV": {"r²SCAN": 1.02, "PBEsol": 0.97, "RPBE": 0.83}, "r²SCAN Vineyard prefactor from form 1, THz": 51.0, "note": "To within 0.15 Å, its saddle is also that of hops 12 and 13, and they share its rate in the diffusion."}, {"hop": 12, "from form": 9, "to form": 3, "moves": ["Si goes 2.94 Å, from Si's site to Si's site"], "saddle, eV": {"r²SCAN": 1.02, "PBEsol": 0.97, "RPBE": 0.83}, "r²SCAN Vineyard prefactor from form 1, THz": 51.0, "note": "To within 0.15 Å, its saddle is also that of hops 11 and 13, and they share its rate in the diffusion."}, {"hop": 13, "from form": 9, "to form": 6, "moves": ["Si goes 2.99 Å, from Si's site to Si's site", "Si goes 1.04 Å, from Si's site to off the sites"], "saddle, eV": {"r²SCAN": 1.02, "PBEsol": 0.97, "RPBE": 0.83}, "r²SCAN Vineyard prefactor from form 1, THz": 51.0, "note": "To within 0.15 Å, its saddle is also that of hops 11 and 12, and they share its rate in the diffusion."}, {"hop": 14, "from form": 9, "to form": 17, "moves": ["Si goes 2.28 Å, from Si's site to off the sites", "Si goes 1.55 Å, from Si's site to off the sites"], "saddle, eV": {"r²SCAN": 1.14, "PBEsol": 1.23, "RPBE": 1.05}, "r²SCAN Vineyard prefactor from form 1, THz": 16.0}, {"hop": 15, "from form": 15, "to form": 14, "moves": ["Si goes 2.91 Å, from Si's site to off the sites"], "saddle, eV": {"r²SCAN": 1.13, "PBEsol": 1.04, "RPBE": 0.95}}, {"hop": 16, "from form": 6, "to form": 19, "moves": ["Si goes 3.25 Å, from Si's site to Si's site", "Si goes 1.93 Å"], "saddle, eV": {"r²SCAN": 1.18, "PBEsol": 1.07, "RPBE": 0.99}, "r²SCAN Vineyard prefactor from form 1, THz": 47.0}, {"hop": 17, "from form": 18, "to form": 9, "moves": ["Si goes 2.27 Å, from off the sites to Si's site", "Si goes 1.52 Å, from off the sites to Si's site"], "saddle, eV": {"r²SCAN": 1.18, "PBEsol": 1.29, "RPBE": 1.1}, "r²SCAN Vineyard prefactor from form 1, THz": 41.0}, {"hop": 18, "from form": 12, "to form": 16, "moves": ["Si goes 2.8 Å, from Si's site to Si's site"], "saddle, eV": {"r²SCAN": 1.17, "PBEsol": 1.26, "RPBE": 1.07}, "r²SCAN Vineyard prefactor from form 1, THz": 22.0}, {"hop": 19, "from form": 11, "to form": 16, "moves": ["Si goes 2.78 Å, from Si's site to Si's site"], "saddle, eV": {"r²SCAN": 1.19, "PBEsol": 1.35, "RPBE": 1.12}, "r²SCAN Vineyard prefactor from form 1, THz": 23.0}, {"hop": 20, "from form": 15, "to form": 9, "moves": ["Si goes 3.33 Å, from Si's site to Si's site"], "saddle, eV": {"r²SCAN": 1.25, "PBEsol": 1.23, "RPBE": 1.07}, "r²SCAN Vineyard prefactor from form 1, THz": 18.0}, {"hop": 21, "from form": 6, "to form": 9, "moves": ["Si goes 2.91 Å, from Si's site to Si's site", "Si goes 1.06 Å, from off the sites to Si's site"], "saddle, eV": {"r²SCAN": 1.22, "PBEsol": 1.19, "RPBE": 1.1}, "note": "To within 0.15 Å, its saddle is also that of hop 22, and they share its rate in the diffusion."}, {"hop": 22, "from form": 3, "to form": 9, "moves": ["Si goes 2.9 Å, from Si's site to Si's site"], "saddle, eV": {"r²SCAN": 1.22, "PBEsol": 1.19, "RPBE": 1.1}, "r²SCAN Vineyard prefactor from form 1, THz": 100.0, "note": "To within 0.15 Å, its saddle is also that of hop 21, and they share its rate in the diffusion."}, {"hop": 23, "from form": 9, "to form": 13, "moves": ["Si goes 2.35 Å, from Si's site to off the sites"], "saddle, eV": {"r²SCAN": 1.22, "PBEsol": 1.11, "RPBE": 1.05}, "r²SCAN Vineyard prefactor from form 1, THz": 88.0}, {"hop": 24, "from form": 9, "to form": 19, "moves": ["Si goes 2.41 Å, from Si's site to off the sites"], "saddle, eV": {"r²SCAN": 1.29, "PBEsol": 1.2, "RPBE": 1.07}, "r²SCAN Vineyard prefactor from form 1, THz": 280.0}, {"hop": 25, "from form": 9, "to form": 15, "moves": ["Si goes 3.14 Å, from Si's site to Si's site", "Si goes 2.83 Å, from Si's site to Si's site"], "saddle, eV": {"r²SCAN": 1.34, "PBEsol": 1.37, "RPBE": 1.17}, "r²SCAN Vineyard prefactor from form 1, THz": 44.0}, {"hop": 26, "from form": 15, "to form": 6, "moves": ["Si goes 2.33 Å, from Si's site to Si's site", "Si goes 2.25 Å, from Si's site to off the sites"], "saddle, eV": {"r²SCAN": 1.43, "PBEsol": 1.41, "RPBE": 1.27}, "r²SCAN Vineyard prefactor from form 1, THz": 44.0, "note": "To within 0.15 Å, its saddle is also that of hop 27, and they share its rate in the diffusion."}, {"hop": 27, "from form": 3, "to form": 15, "moves": ["Si goes 2.4 Å, from Si's site to Si's site", "Si goes 2.32 Å, from off the sites to Si's site"], "saddle, eV": {"r²SCAN": 1.43, "PBEsol": 1.41, "RPBE": 1.27}, "r²SCAN Vineyard prefactor from form 1, THz": 44.0, "note": "To within 0.15 Å, its saddle is also that of hop 26, and they share its rate in the diffusion."}], "directions": {"along [010]": {"the hops in one period of r²SCAN's route, each in some orientation and sense": [14, 9, 13], "limiting hop": {"r²SCAN": 14, "PBEsol": 23, "RPBE": 14}, "migration barrier, eV": {"r²SCAN": 1.14, "PBEsol": 1.11, "RPBE": 1.05, "spread": "0.09 eV, or 9% of their mean size"}, "form 1 isn't on this route, whose barrier from its own lowest form is, in eV": {"r²SCAN": 0.96, "PBEsol": 1.21, "RPBE": 0.98}, "each method's limiting saddle over the plain Si vacancy on (10-11), eV": {"r²SCAN": 0.98, "PBEsol": 1.08, "RPBE": 0.99}, "activation energy, with its formation, eV": {"r²SCAN": 1.34, "PBEsol": 1.45, "RPBE": 1.36, "spread": "0.11 eV, or 8% of their mean size"}, "rates": {"r²SCAN unstable mode, i THz": 3.5, "r²SCAN Vineyard prefactor from form 1, in the fixed cell, THz": 16.0, "prefactor in a method with another limiting hop or lowest form, from r²SCAN's vibrations of those, as used, THz": {"PBEsol": 5.8, "RPBE": 14.0}, "log10 of the passages over one such saddle each way, per second, over the number of defects in the lowest form": {"100 °C": {"r²SCAN": -2.2, "PBEsol": -2.2, "RPBE": -1.0, "spread": 1.2}, "300 °C": {"r²SCAN": 3.2, "PBEsol": 3.0, "RPBE": 3.9, "spread": 0.9}, "400 °C": {"r²SCAN": 4.6, "PBEsol": 4.5, "RPBE": 5.3, "spread": 0.8}}}, "log10 of the defect's own diffusion coefficient at 300 °C, in cm²/s": {"r²SCAN": -11.1, "PBEsol": -11.9, "RPBE": -10.6}, "log10 of δD, in cm³/s": {"100 °C": {"r²SCAN": -28.2, "PBEsol": -29.6, "RPBE": -28.1, "spread": 1.5}, "300 °C": {"r²SCAN": -21.8, "PBEsol": -22.7, "RPBE": -21.6, "spread": 1.1}, "400 °C": {"r²SCAN": -20.0, "PBEsol": -20.8, "RPBE": -19.9, "spread": 0.9}}, "limiting saddle, in r²SCAN": {"moving atoms": [{"element": "Si", "off the straight line": 0.19, "neighbours": {"Si": "1 at 2.33, 1 at 2.42", "Nb": "1 at 2.86"}, "Bader charge": 0.09}, {"element": "Si", "off the straight line": 0.08, "neighbours": {"Si": "1 at 2.33, 1 at 2.38, 1 at 2.42", "Nb": "1 at 2.77"}, "Bader charge": -0.21}], "structure": {"elements, in order": "Si56Nb32Si79Nb24", "positions": [[-1.1398, 23.1289, 6.5287], [0.0, 20.22, 7.0279], [1.1399, 22.4267, 7.6419], [-1.2573, 17.2025, 7.6992], [-2.3971, 19.4092, 8.3132], [-3.5369, 16.5003, 8.8124], [1.2573, 20.9137, 10.0403], [-8.3312, 15.3469, 6.5287], [-7.1914, 12.438, 7.0279], [-6.0515, 14.6447, 7.6419], [1.1398, 24.9845, 7.6992], [0.0, 27.1912, 8.3132], [-1.1398, 24.2823, 8.8124], [-5.9341, 13.1317, 10.0403], [1.2573, 15.3469, 6.5287], [2.3971, 12.438, 7.0279], [3.537, 14.6447, 7.6419], [1.1398, 9.4205, 7.6992], [0.0, 11.6272, 8.3132], [-1.1398, 8.7183, 8.8124], [3.6544, 13.1317, 10.0403], [3.6544, 23.1289, 6.5287], [4.7942, 20.22, 7.0279], [-3.6544, 6.8627, 7.6419], [3.5369, 17.2025, 7.6992], [2.3971, 19.4092, 8.3132], [1.2573, 16.5003, 8.8124], [6.0515, 20.9137, 10.0403], [-3.537, 15.3469, 6.5287], [-2.3972, 12.438, 7.0279], [-1.2573, 14.6447, 7.6419], [-3.6545, 9.4205, 7.6992], [-4.7943, 11.6272, 8.3132], [3.6544, 24.2823, 8.8124], [-1.1399, 13.1317, 10.0403], [3.6544, 7.5649, 6.5287], [-4.7943, 20.22, 7.0279], [-3.6544, 22.4267, 7.6419], [-6.0516, 17.2025, 7.6992], [-7.1914, 19.4092, 8.3132], [-8.3312, 16.5003, 8.8124], [-3.537, 20.9137, 10.0403], [6.0515, 15.3469, 6.5287], [7.1913, 12.438, 7.0279], [8.3312, 14.6447, 7.6419], [-3.6545, 24.9845, 7.6992], [4.7942, 11.6272, 8.3132], [3.6544, 8.7183, 8.8124], [-1.1399, 28.6957, 10.0403], [-1.1398, 7.5649, 6.5287], [0.0, 4.656, 7.0279], [1.1399, 6.8627, 7.6419], [8.3311, 17.2025, 7.6992], [7.1913, 19.4092, 8.3132], [6.0515, 16.5003, 8.8124], [1.2573, 5.3497, 10.0403], [-3.5956, 17.959, 6.5], [-1.1985, 21.6702, 8.8411], [0.0, 18.707, 9.4264], [-1.1985, 15.7438, 10.0116], [-1.1985, 25.741, 6.5], [-8.3899, 13.8882, 8.8411], [2.3971, 26.489, 9.4264], [1.1986, 23.5258, 10.0116], [-1.1985, 10.177, 6.5], [1.1986, 13.8882, 8.8411], [2.3971, 10.925, 9.4264], [1.1986, 7.9618, 10.0116], [1.1986, 17.959, 6.5], [3.5957, 21.6702, 8.8411], [4.7942, 18.707, 9.4264], [3.5957, 15.7438, 10.0116], [-5.9928, 10.177, 6.5], [-3.5957, 13.8882, 8.8411], [-2.3972, 10.925, 9.4264], [-3.5957, 7.9618, 10.0116], [1.1986, 2.395, 6.5], [3.5957, 6.1062, 8.8411], [-4.7943, 18.707, 9.4264], [-5.9928, 15.7438, 10.0116], [3.5957, 10.177, 6.5], [5.9928, 13.8882, 8.8411], [-2.3972, 26.489, 9.4264], [-3.5957, 23.5258, 10.0116], [5.9928, 17.959, 6.5], [-1.1985, 6.1062, 8.8411], [0.0, 3.143, 9.4264], [8.3899, 15.7438, 10.0116], [-2.4112, 18.0204, 10.5216], [-1.2568, 20.2679, 11.1181], [-1.2499, 22.7821, 11.2277], [0.0498, 17.1237, 11.8393], [1.2305, 22.0789, 12.3775], [-1.1805, 18.7332, 13.0683], [-0.0616, 15.7395, 13.9987], [1.2472, 21.0573, 14.659], [1.1819, 25.1916, 15.4313], [-0.0012, 25.7949, 10.5049], [1.1539, 27.9989, 11.1522], [-8.4671, 14.9625, 11.2238], [2.3714, 24.9873, 11.8398], [-5.9642, 14.2922, 12.4057], [1.2477, 26.5489, 13.433], [2.3874, 23.6115, 14.0481], [-1.236, 26.0069, 14.7765], [-5.9543, 12.9997, 14.6489], [-6.2038, 17.3659, 15.3708], [-0.0028, 10.2287, 10.506], [1.1499, 12.4307, 11.1531], [1.1733, 14.9486, 11.2399], [2.3722, 9.4084, 11.8523], [3.6436, 14.287, 12.4261], [1.2481, 10.9764, 13.4303], [2.3619, 8.0004, 14.0725], [-1.2322, 10.4333, 14.769], [3.6692, 12.9537, 14.6638], [3.6874, 17.3167, 15.4704], [2.3997, 18.0181, 10.5201], [3.5607, 20.2112, 11.1721], [3.5383, 22.7511, 11.2325], [4.7524, 17.1969, 11.8743], [-3.5624, 6.5046, 12.4188], [3.5928, 18.7529, 13.5366], [4.8621, 15.7977, 14.0521], [0.2999, 18.9407, 14.9258], [6.0364, 20.7313, 14.6412], [-3.6139, 9.6195, 15.4207], [-4.7975, 10.2322, 10.5091], [-3.6417, 12.4404, 11.1565], [-3.6687, 14.9709, 11.2366], [-2.4254, 9.4086, 11.8533], [-1.1721, 14.2641, 12.399], [-3.5447, 10.9898, 13.4293], [-2.4108, 8.0113, 14.0698], [-6.0237, 10.4332, 14.7726], [-1.1365, 12.9803, 14.6492], [-2.0045, 18.2365, 15.1907], [-7.1965, 18.0119, 10.5058], [-6.0442, 20.2149, 11.1502], [3.5198, 7.1925, 11.2317], [-4.8052, 17.1971, 11.9068], [-3.5517, 22.1158, 12.2791], [-5.9607, 18.7515, 13.4416], [-4.8914, 15.7784, 14.0848], [1.1281, 2.548, 14.737], [-3.5746, 21.281, 14.5426], [-3.6097, 25.2002, 15.449], [4.7895, 10.2286, 10.5092], [5.9485, 12.4323, 11.1534], [5.9292, 14.9704, 11.2275], [-2.4349, 24.981, 11.846], [8.4162, 14.2715, 12.4016], [6.0381, 10.9804, 13.4438], [-2.3973, 23.601, 14.0762], [3.5323, 10.4415, 14.774], [-1.1542, 28.5486, 14.6508], [8.3402, 17.39, 15.3608], [7.1855, 18.0154, 10.5059], [-1.2499, 4.6556, 11.1544], [-1.2664, 7.1875, 11.2357], [-0.028, 1.6348, 11.8399], [1.2214, 6.5049, 12.405], [-1.1588, 3.2223, 13.4152], [-0.0279, 0.2191, 14.0348], [5.9149, 18.1514, 14.7379], [1.2277, 5.2229, 14.6297], [1.175, 9.6076, 15.4312], [-3.605, 19.4896, 12.3492], [-2.4092, 16.498, 12.9573], [-1.1784, 21.3005, 13.5183], [-1.1691, 27.2002, 12.3197], [-0.0332, 24.3301, 12.9481], [1.2134, 29.0971, 13.4994], [-1.1693, 11.646, 12.3218], [-0.0323, 8.7655, 12.9515], [1.2399, 13.5207, 13.5125], [1.2293, 19.4335, 12.3612], [2.3975, 16.5154, 12.9893], [3.6078, 21.3302, 13.5021], [-5.9626, 11.6574, 12.3252], [-4.8226, 8.7666, 12.9566], [-3.5728, 13.5412, 13.5132], [1.2288, 3.8596, 12.334], [-7.2485, 16.526, 12.9286], [-5.9623, 21.323, 13.4936], [3.6255, 11.6442, 12.3185], [4.758, 8.7531, 12.974], [6.0263, 13.5261, 13.4984], [6.0105, 19.4277, 12.3207], [7.1869, 16.5452, 12.9186], [-1.1831, 5.7572, 13.4999]]}}}, "across [010]": {"the hops in one period of r²SCAN's route, each in some orientation and sense": [24, 16, 21], "limiting hop": {"r²SCAN": 24, "PBEsol": 24, "RPBE": 24}, "migration barrier, eV": {"r²SCAN": 1.29, "PBEsol": 1.2, "RPBE": 1.07, "spread": "0.22 eV, or 19% of their mean size"}, "form 1 isn't on this route, whose barrier from its own lowest form is, in eV": {"r²SCAN": 1.1, "PBEsol": 1.18, "RPBE": 1.03}, "each method's limiting saddle over the plain Si vacancy on (10-11), eV": {"r²SCAN": 1.12, "PBEsol": 1.18, "RPBE": 1.01}, "activation energy, with its formation, eV": {"r²SCAN": 1.48, "PBEsol": 1.55, "RPBE": 1.38, "spread": "0.17 eV, or 11% of their mean size"}, "rates": {"r²SCAN unstable mode, i THz": 3.0, "r²SCAN Vineyard prefactor from form 1, in the fixed cell, THz": 280.0, "prefactor in a method with another limiting hop or lowest form, from r²SCAN's vibrations of those, as used, THz": {"PBEsol": 18.0, "RPBE": 240.0}, "log10 of the passages over one such saddle each way, per second, over the number of defects in the lowest form": {"100 °C": {"r²SCAN": -2.9, "PBEsol": -3.0, "RPBE": 0.0, "spread": 3.0}, "300 °C": {"r²SCAN": 3.1, "PBEsol": 2.7, "RPBE": 5.0, "spread": 2.3}, "400 °C": {"r²SCAN": 4.8, "PBEsol": 4.3, "RPBE": 6.4, "spread": 2.1}}}, "log10 of the defect's own diffusion coefficient at 300 °C, in cm²/s": {"r²SCAN": -11.7, "PBEsol": -12.0, "RPBE": -10.5}, "log10 of δD, in cm³/s": {"100 °C": {"r²SCAN": -29.2, "PBEsol": -30.0, "RPBE": -27.9, "spread": 2.1}, "300 °C": {"r²SCAN": -22.3, "PBEsol": -22.8, "RPBE": -21.6, "spread": 1.2}, "400 °C": {"r²SCAN": -20.4, "PBEsol": -20.9, "RPBE": -19.8, "spread": 1.1}}, "limiting saddle, in r²SCAN": {"moving atoms": [{"element": "Si", "off the straight line": 0.13, "neighbours": {"Si": "1 at 2.44, 1 at 2.71, 1 at 2.76", "Nb": "1 at 2.67"}, "Bader charge": -0.03}], "structure": {"elements, in order": "Si56Nb32Si79Nb24", "positions": [[-1.1398, 23.1289, 6.5287], [0.0, 20.22, 7.0279], [1.1399, 22.4267, 7.6419], [-1.2573, 17.2025, 7.6992], [-2.3971, 19.4092, 8.3132], [-3.5369, 16.5003, 8.8124], [1.2573, 20.9137, 10.0403], [-8.3312, 15.3469, 6.5287], [-7.1914, 12.438, 7.0279], [-6.0515, 14.6447, 7.6419], [1.1398, 24.9845, 7.6992], [0.0, 27.1912, 8.3132], [-1.1398, 24.2823, 8.8124], [-5.9341, 13.1317, 10.0403], [1.2573, 15.3469, 6.5287], [2.3971, 12.438, 7.0279], [3.537, 14.6447, 7.6419], [1.1398, 9.4205, 7.6992], [0.0, 11.6272, 8.3132], [-1.1398, 8.7183, 8.8124], [3.6544, 13.1317, 10.0403], [3.6544, 23.1289, 6.5287], [4.7942, 20.22, 7.0279], [-3.6544, 6.8627, 7.6419], [3.5369, 17.2025, 7.6992], [2.3971, 19.4092, 8.3132], [1.2573, 16.5003, 8.8124], [6.0515, 20.9137, 10.0403], [-3.537, 15.3469, 6.5287], [-2.3972, 12.438, 7.0279], [-1.2573, 14.6447, 7.6419], [-3.6545, 9.4205, 7.6992], [-4.7943, 11.6272, 8.3132], [3.6544, 24.2823, 8.8124], [-1.1399, 13.1317, 10.0403], [3.6544, 7.5649, 6.5287], [-4.7943, 20.22, 7.0279], [-3.6544, 22.4267, 7.6419], [-6.0516, 17.2025, 7.6992], [-7.1914, 19.4092, 8.3132], [-8.3312, 16.5003, 8.8124], [-3.537, 20.9137, 10.0403], [6.0515, 15.3469, 6.5287], [7.1913, 12.438, 7.0279], [8.3312, 14.6447, 7.6419], [-3.6545, 24.9845, 7.6992], [4.7942, 11.6272, 8.3132], [3.6544, 8.7183, 8.8124], [-1.1399, 28.6957, 10.0403], [-1.1398, 7.5649, 6.5287], [0.0, 4.656, 7.0279], [1.1399, 6.8627, 7.6419], [8.3311, 17.2025, 7.6992], [7.1913, 19.4092, 8.3132], [6.0515, 16.5003, 8.8124], [1.2573, 5.3497, 10.0403], [-3.5956, 17.959, 6.5], [-1.1985, 21.6702, 8.8411], [0.0, 18.707, 9.4264], [-1.1985, 15.7438, 10.0116], [-1.1985, 25.741, 6.5], [-8.3899, 13.8882, 8.8411], [2.3971, 26.489, 9.4264], [1.1986, 23.5258, 10.0116], [-1.1985, 10.177, 6.5], [1.1986, 13.8882, 8.8411], [2.3971, 10.925, 9.4264], [1.1986, 7.9618, 10.0116], [1.1986, 17.959, 6.5], [3.5957, 21.6702, 8.8411], [4.7942, 18.707, 9.4264], [3.5957, 15.7438, 10.0116], [-5.9928, 10.177, 6.5], [-3.5957, 13.8882, 8.8411], [-2.3972, 10.925, 9.4264], [-3.5957, 7.9618, 10.0116], [1.1986, 2.395, 6.5], [3.5957, 6.1062, 8.8411], [-4.7943, 18.707, 9.4264], [-5.9928, 15.7438, 10.0116], [3.5957, 10.177, 6.5], [5.9928, 13.8882, 8.8411], [-2.3972, 26.489, 9.4264], [-3.5957, 23.5258, 10.0116], [5.9928, 17.959, 6.5], [-1.1985, 6.1062, 8.8411], [0.0, 3.143, 9.4264], [8.3899, 15.7438, 10.0116], [-2.4145, 18.0295, 10.5485], [-1.2386, 20.2176, 11.1723], [-1.2411, 22.7663, 11.2159], [-0.0384, 17.1967, 11.876], [1.2336, 22.0569, 12.4076], [-1.2144, 18.7708, 13.5385], [0.0677, 15.7857, 14.0416], [1.2366, 20.7464, 14.6381], [1.2483, 25.1472, 15.4319], [0.0, 25.7999, 10.5051], [1.1518, 27.9987, 11.1566], [-8.468, 14.9603, 11.2291], [2.389, 24.9761, 11.8367], [-5.965, 14.2949, 12.4054], [1.2606, 26.5336, 13.4253], [2.3947, 23.5612, 14.0358], [-1.0525, 25.9829, 14.8299], [-5.9497, 12.9905, 14.6504], [-6.2117, 17.3515, 15.3808], [-0.0057, 10.23, 10.5043], [1.1495, 12.4339, 11.1461], [1.1343, 14.9667, 11.227], [2.3578, 9.4047, 11.8397], [3.6313, 14.2602, 12.4225], [1.2375, 10.9616, 13.4198], [2.3292, 8.0128, 14.0443], [-1.2627, 10.429, 14.7487], [3.6555, 12.8999, 14.6801], [3.5407, 17.3895, 15.3588], [2.3893, 18.0147, 10.5062], [3.5506, 20.2174, 11.1513], [3.5372, 22.7494, 11.234], [4.7807, 17.1811, 11.8394], [-3.5712, 6.5005, 12.4161], [3.65, 18.7585, 13.3896], [4.7828, 15.7682, 14.0582], [1.119, 18.1397, 14.7421], [6.0368, 20.7521, 14.6565], [-3.6179, 9.6219, 15.425], [-4.7931, 10.2349, 10.5057], [-3.6369, 12.446, 11.1568], [-3.6505, 14.9823, 11.2452], [-2.4289, 9.4106, 11.8494], [-1.1612, 14.2908, 12.4257], [-3.5436, 10.9915, 13.4284], [-2.4227, 8.0159, 14.0583], [-6.0331, 10.4506, 14.7586], [-1.1442, 12.9649, 14.656], [-1.1151, 17.2946, 15.4511], [-7.1921, 18.0158, 10.5074], [-6.0434, 20.2192, 11.1704], [3.5273, 7.1867, 11.2336], [-4.7902, 17.2167, 11.9165], [-3.5142, 22.1214, 12.224], [-5.9411, 18.7649, 13.4652], [-4.8993, 15.7664, 14.094], [1.121, 2.5631, 14.7411], [-3.5639, 21.5705, 14.5295], [-4.3439, 23.9654, 15.5306], [4.8019, 10.2289, 10.5097], [5.9415, 12.4068, 11.1788], [5.9283, 14.9493, 11.245], [-2.4224, 24.9854, 11.854], [8.4037, 14.2756, 12.4032], [5.9803, 10.9818, 13.4827], [-2.3351, 23.7936, 14.1563], [3.4902, 10.3909, 14.7685], [-1.1649, 28.5409, 14.6538], [8.3637, 17.3779, 15.4122], [7.1892, 18.0093, 10.5056], [-1.2448, 4.6517, 11.1589], [-1.2719, 7.1829, 11.2312], [-0.0405, 1.6286, 11.8512], [1.2232, 6.4988, 12.4052], [-1.1609, 3.2089, 13.4379], [-0.0341, 0.2162, 14.0424], [5.93, 18.2266, 14.7748], [1.2236, 5.1959, 14.6404], [1.1479, 9.5871, 15.4089], [-3.5691, 19.5031, 12.3886], [-2.3923, 16.5214, 12.9808], [-1.1857, 21.3563, 13.4914], [-1.1568, 27.2028, 12.3347], [-0.0088, 24.3248, 12.9191], [1.215, 29.091, 13.5082], [-1.1727, 11.6508, 12.3163], [-0.0529, 8.7543, 12.9409], [1.2359, 13.5136, 13.4951], [1.2273, 19.4241, 12.3359], [2.3963, 16.5277, 12.9219], [3.6169, 21.3075, 13.5068], [-5.9549, 11.6585, 12.3202], [-4.8265, 8.7709, 12.9509], [-3.5719, 13.5432, 13.514], [1.2232, 3.8543, 12.3333], [-7.2468, 16.5339, 12.9312], [-5.9629, 21.3561, 13.5135], [3.5869, 11.6343, 12.2982], [4.7466, 8.7657, 12.9319], [6.0153, 13.4966, 13.5293], [6.0184, 19.4281, 12.3098], [7.159, 16.5485, 12.9541], [-1.1862, 5.7571, 13.5069]]}}}}, "in a cell of 72 sites, which isn't used": {"effective formation energy, eV": {"r²SCAN": 0.2, "PBEsol": 0.3}, "migration barrier, eV": {"along [010]": {"r²SCAN": 1.08, "PBEsol": 1.29, "RPBE": 1.09}, "across [010]": {"r²SCAN": 1.33, "PBEsol": 1.39, "RPBE": 1.22}}}, "in a cell of 120 sites, which isn't used": {"migration barrier, eV": {"along [010]": {"r²SCAN": 1.08, "PBEsol": 1.2, "RPBE": 1.03}, "across [010]": {"r²SCAN": 1.38, "PBEsol": 1.39, "RPBE": 1.26}}}, "for reference, copper's vacancy on (111), calculated alike": {"migration barrier, eV": {"r²SCAN": 0.74, "PBEsol": 0.75, "RPBE": 0.63}, "activation energy, with its formation, eV": {"r²SCAN": 1.61, "PBEsol": 1.68, "RPBE": 1.35}}, "doubts": ["Some of these results are doubtful; see the notes after them."], "notes_on_the_results": {"doubts": ["The potential's search left paths untried or unsettled that might be lower.", "In r²SCAN the Si adatom on (10-11) forms for under 0.15 eV, so in equilibrium this face wouldn't stay in this form."]}, "run_times": ["r²SCAN relaxation of the crystal, and its stresses in each functional, in the DFT code (9 atoms): 58 s on 16 vCPUs (AMD EPYC).", "r²SCAN relaxation of the clean face in the DFT code (24 atoms): 16 s on 16 vCPUs (Intel Xeon).", "r²SCAN relaxation, 12 runs (71 to 191 atoms): 26 to 437 s each on 16 vCPUs (AMD EPYC, Intel Xeon).", "r²SCAN single point, with a search for lower electronic states, in the DFT code, 43 runs (71 to 191 atoms): 145 to 1,402 s each on 16 vCPUs (AMD EPYC, AMD EPYC 9755, Intel Xeon, Intel Xeon 6975P-C).", "PBEsol single point, with a search for lower electronic states, in the DFT code, 15 runs (71 to 72 atoms): 60 to 295 s each on 16 vCPUs (AMD EPYC, Intel Xeon).", "RPBE single point, with a search for lower electronic states, in the DFT code, 43 runs (71 to 191 atoms): 74 to 733 s each on 16 vCPUs (AMD EPYC, AMD EPYC 9755, Intel Xeon, Intel Xeon 6975P-C).", "r²SCAN vibrations in the DFT code (72 atoms): 1,454 s on 16 vCPUs (Intel Xeon).", "search for forms and paths on a learned potential, 3 runs (71 to 191 atoms): 4,566 to 10,374 s each on 16 vCPUs (AMD EPYC, Intel Xeon).", "r²SCAN single points on proposed structures in the DFT code, 10 runs (71 atoms): 68 to 503 s each on 16 vCPUs (AMD EPYC, Intel Xeon).", "r²SCAN climbing-image elastic band in the DFT code, 52 runs (71 to 191 atoms): 22 to 68 s each on one H100.", "r²SCAN climbing-image elastic band in the DFT code, 4 runs (71 atoms): 171 to 1,037 s each on 16 vCPUs (AMD EPYC, Intel Xeon).", "r²SCAN vibrations, for some of the atoms, in the DFT code, 37 runs (71 to 191 atoms): 853 to 23,837 s each on 16 vCPUs (AMD EPYC, AMD EPYC 9755, Intel Xeon, Intel Xeon 6975P-C, Intel Xeon Platinum 8488C).", "r²SCAN relaxation, 42 runs (119 to 192 atoms): 9 to 25 s each on one H100.", "r²SCAN single point, with a search for lower electronic states, in the DFT code, 47 runs (119 to 192 atoms): 21 to 37 s each on one H100.", "PBEsol single point, with a search for lower electronic states, in the DFT code, 75 runs (119 to 192 atoms): 15 to 27 s each on one H100.", "RPBE single point, with a search for lower electronic states, in the DFT code, 47 runs (119 to 192 atoms): 15 to 29 s each on one H100.", "r²SCAN vibrations in the DFT code, 2 runs (120 to 192 atoms): 100 to 233 s each on one H100.", "r²SCAN single points on proposed structures in the DFT code, 22 runs (119 to 191 atoms): 11 to 27 s each on one H100.", "r²SCAN vibrations, for some of the atoms, in the DFT code, 26 runs (119 to 191 atoms): 105 to 280 s each on one H100.", "PBEsol single point, with a search for lower electronic states, in the DFT code, in which at least one calculation stopped for want of memory, 27 runs (191 atoms): 217 to 491 s each on 16 vCPUs (AMD EPYC, AMD EPYC 9755, Intel Xeon 6975P-C).", "search for forms and paths on a learned potential, 2 runs (191 atoms): 5,299 to 5,377 s each on 32 vCPUs (AMD EPYC, Intel Xeon)."]}